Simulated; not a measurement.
{"material": "amorphous Al₀.₉Ca₀.₁O₁.₄₅ on 4H-SiC", "family": "amorphous insulators on GaN and silicon carbide", "design": {"channel": "4H-SiC", "host": "Al", "guest": "Ca", "share": 0.1, "nitrogen": 0}, "what": "one periodic stack of amorphous Al₀.₉Ca₀.₁O₁.₄₅ and 4H-SiC(0001), with two interfaces", "formula": "Al42Ca5C120H24O80Si120", "method": "Quenched from the melt with the learned potential PET-MAD, and partly relaxed in r²SCAN with the channel's inner planes held. The barriers use this stack's line-up, HSE06 edges for the channel, and dielectric-dependent PBE0 edges for the vibrating glass. The channel is two mirrored halves, whose backs are capped with hydrogen and face each other across a gap.", "check_against_measurements": {"summary": "Barriers for holes were compared with 18 photoemission values from three groups, mostly of simple oxides on GaN. A change of insulator within one group's values was 0.63 eV off, against 1.03 eV for predicting no change, but among the metal oxides alone it was hardly better than predicting no change. Barriers for electrons failed the same check (1.6 eV off, no better than no change), and oxynitrides, the interface's own dipole and the other properties are unchecked.", "properties": {"barrier for holes": {"bar": "missed, with an error in a change of 0.63 eV, where 0.5 was allowed and predicting no change gives 1.03", "least_change_taken_as_resolved": "0.65 eV"}}, "failed": {"barrier for electrons": "an error in a change of 1.63 eV, against a bar of 0.50 and 1.60 for predicting no change"}}, "known_limit": "Against 12 measured cases on GaN and SiC, ten of this method's conduction edges were within about 0.8 eV, as often high as low. MgO's was about 3 eV too low, and that of an oxide of Al and Ti 1.5 eV too high. So a change in the barrier for electrons between insulators was no better than predicting none.", "caveats": ["By our own rule, a cell is partly crystallised if its cations' strongest Bragg peak is over half a perfect crystal's. Glassy ones have 0.15 to 0.4 of it, and some lie between.", "The hybrid's gaps of these glasses can miss those of real films by about 2 eV either way. Silica's is 9.9 eV against a measured 8.9 (Afanas'ev and Stesmans, 2000), and MgO's barriers on GaN are 2.3 eV for holes and 0.1 for electrons, against a measured 1.2 and 2.8 (Supardan and colleagues, 2019)."], "against_photoemission": "This very pair wasn't compared. In the check's Al₂O₃ on 4H-SiC, the insulator's conduction edge over the channel's valence edge is 0.82 eV below one group's measured value, and the barrier for holes is 0.71 eV above one group's measured value. This design may miss by another amount.", "quench_ps": 13.8, "partly_crystallised": false, "strongest_bragg_peak_of_the_cations": 0.199, "barriers_ev": {"electrons": 0.375, "holes": 3.567}, "r2scan_gap_at_one_k_point_ev": 2.859, "largest_force_left_ev_angstrom": 0.08, "structure_from_learned_potential": {"lattice_angstrom": [[9.228, 5.328, 0.0], [-9.228, 5.328, 0.0], [0.0, 0.0, 46.925]], "sites_fractional": [["Si", 0.9968, 0.5014, 0.5819], ["Si", 0.1648, 0.8463, 0.5843], ["Si", 0.0005, 0.0072, 0.5843], ["Si", 0.1652, 0.3403, 0.5839], ["Si", 0.3254, 0.6694, 0.5865], ["Si", 0.3383, 0.1731, 0.5817], ["Si", 0.4925, 0.5003, 0.5868], ["Si", 0.6708, 0.8351, 0.5867], ["Si", 0.5009, 0.0029, 0.5845], ["Si", 0.6634, 0.3359, 0.5813], ["Si", 0.8358, 0.6679, 0.5848], ["Si", 0.833, 0.1718, 0.5841], ["C", 0.1633, 0.6741, 0.5714], ["C", 0.3345, 0.0031, 0.57], ["C", 0.168, 0.1717, 0.5711], ["C", 0.3319, 0.5063, 0.5713], ["C", 0.4999, 0.8334, 0.5733], ["C", 0.4997, 0.3404, 0.5697], ["C", 0.665, 0.6656, 0.573], ["C", 0.8327, 0.0039, 0.5715], ["C", 0.6656, 0.1683, 0.5699], ["C", 0.8315, 0.5018, 0.5696], ["C", 0.9974, 0.8389, 0.5704], ["C", 0.9989, 0.3356, 0.5696], ["Si", 0.1665, 0.6683, 0.5307], ["Si", 0.3335, 1.0, 0.5301], ["Si", 0.1665, 0.1674, 0.5305], ["Si", 0.3335, 0.5017, 0.531], ["Si", 0.5, 0.8327, 0.5316], ["Si", 0.4999, 0.3352, 0.5299], ["Si", 0.6658, 0.6661, 0.5316], ["Si", 0.833, 0.0004, 0.5308], ["Si", 0.6665, 0.1664, 0.5301], ["Si", 0.833, 0.5005, 0.5298], ["Si", 0.9993, 0.8342, 0.5304], ["Si", 0.9998, 0.3334, 0.5299], ["C", 0.1667, 0.5, 0.517], ["C", 0.3333, 0.8333, 0.517], ["C", 0.1667, 1.0, 0.517], ["C", 0.3333, 0.3333, 0.517], ["C", 0.5, 0.6667, 0.517], ["C", 0.5, 0.1667, 0.517], ["C", 0.6667, 0.5, 0.517], ["C", 0.8333, 0.8333, 0.517], ["C", 0.6667, 1.0, 0.517], ["C", 0.8333, 0.3333, 0.517], ["C", 0.0, 0.6667, 0.517], ["C", 0.0, 0.1667, 0.517], ["Si", 0.1667, 0.5, 0.4767], ["Si", 0.3333, 0.8333, 0.4767], ["Si", 0.1667, 1.0, 0.4767], ["Si", 0.3333, 0.3333, 0.4767], ["Si", 0.5, 0.6667, 0.4767], ["Si", 0.5, 0.1667, 0.4767], ["Si", 0.6667, 0.5, 0.4767], ["Si", 0.8333, 0.8333, 0.4767], ["Si", 0.6667, 1.0, 0.4767], ["Si", 0.8333, 0.3333, 0.4767], ["Si", 0.0, 0.6667, 0.4767], ["Si", 0.0, 0.1667, 0.4767], ["C", 0.1667, 0.6667, 0.4632], ["C", 0.3333, 0.0, 0.4632], ["C", 0.1667, 0.1667, 0.4632], ["C", 0.3333, 0.5, 0.4632], ["C", 0.5, 0.8333, 0.4632], ["C", 0.5, 0.3333, 0.4632], ["C", 0.6667, 0.6667, 0.4632], ["C", 0.8333, 0.0, 0.4632], ["C", 0.6667, 0.1667, 0.4632], ["C", 0.8333, 0.5, 0.4632], ["C", 0.0, 0.8333, 0.4632], ["C", 0.0, 0.3333, 0.4632], ["Si", 0.1667, 0.6667, 0.423], ["Si", 0.3333, 0.0, 0.423], ["Si", 0.1667, 0.1667, 0.423], ["Si", 0.3333, 0.5, 0.423], ["Si", 0.5, 0.8333, 0.423], ["Si", 0.5, 0.3333, 0.423], ["Si", 0.6667, 0.6667, 0.423], ["Si", 0.8333, 0.0, 0.423], ["Si", 0.6667, 0.1667, 0.423], ["Si", 0.8333, 0.5, 0.423], ["Si", 0.0, 0.8333, 0.423], ["Si", 0.0, 0.3333, 0.423], ["C", 1.0, 0.5, 0.4097], ["C", 0.1667, 0.8333, 0.4097], ["C", 0.0, 0.0, 0.4097], ["C", 0.1667, 0.3333, 0.4097], ["C", 0.3333, 0.6667, 0.4097], ["C", 0.3333, 0.1667, 0.4097], ["C", 0.5, 0.5, 0.4097], ["C", 0.6667, 0.8333, 0.4097], ["C", 0.5, 1.0, 0.4097], ["C", 0.6667, 0.3333, 0.4097], ["C", 0.8333, 0.6667, 0.4097], ["C", 0.8333, 0.1667, 0.4097], ["Si", 1.0, 0.5, 0.3694], ["Si", 0.1667, 0.8333, 0.3694], ["Si", 0.0, 0.0, 0.3694], ["Si", 0.1667, 0.3333, 0.3694], ["Si", 0.3333, 0.6667, 0.3694], ["Si", 0.3333, 0.1667, 0.3694], ["Si", 0.5, 0.5, 0.3694], ["Si", 0.6667, 0.8333, 0.3694], ["Si", 0.5, 1.0, 0.3694], ["Si", 0.6667, 0.3333, 0.3694], ["Si", 0.8333, 0.6667, 0.3694], ["Si", 0.8333, 0.1667, 0.3694], ["C", 0.1667, 0.6667, 0.3559], ["C", 0.3333, 0.0, 0.3559], ["C", 0.1667, 0.1667, 0.3559], ["C", 0.3333, 0.5, 0.3559], ["C", 0.5, 0.8333, 0.3559], ["C", 0.5, 0.3333, 0.3559], ["C", 0.6667, 0.6667, 0.3559], ["C", 0.8333, 0.0, 0.3559], ["C", 0.6667, 0.1667, 0.3559], ["C", 0.8333, 0.5, 0.3559], ["C", 0.0, 0.8333, 0.3559], ["C", 0.0, 0.3333, 0.3559], ["H", 0.1667, 0.6667, 0.3331], ["H", 0.3333, 0.0, 0.3331], ["H", 0.1667, 0.1667, 0.3331], ["H", 0.3333, 0.5, 0.3331], ["H", 0.5, 0.8333, 0.3331], ["H", 0.5, 0.3333, 0.3331], ["H", 0.6667, 0.6667, 0.3331], ["H", 0.8333, 0.0, 0.3331], ["H", 0.6667, 0.1667, 0.3331], ["H", 0.8333, 0.5, 0.3331], ["H", 0.0, 0.8333, 0.3331], ["H", 0.0, 0.3333, 0.3331], ["Si", 0.0008, 0.504, 0.0026], ["Si", 0.1656, 0.8364, 0.0009], ["Si", 0.0038, 0.0029, 0.9997], ["Si", 0.1694, 0.3371, 0.9997], ["Si", 0.3294, 0.667, 0.0007], ["Si", 0.3396, 0.1688, 0.9996], ["Si", 0.5025, 0.5086, 0.0004], ["Si", 0.6695, 0.8367, 0.9995], ["Si", 0.4986, 0.9994, 0.9998], ["Si", 0.67, 0.3363, 0.9998], ["Si", 0.8343, 0.6702, 0.9984], ["Si", 0.835, 0.1698, 0.9993], ["C", 0.1673, 0.6701, 0.0146], ["C", 0.3346, 0.0015, 0.014], ["C", 0.1712, 0.1701, 0.0124], ["C", 0.3334, 0.5035, 0.0137], ["C", 0.4994, 0.8329, 0.0127], ["C", 0.504, 0.3389, 0.0126], ["C", 0.6704, 0.6719, 0.0133], ["C", 0.836, 0.004, 0.0129], ["C", 0.6665, 0.1675, 0.0125], ["C", 0.8322, 0.5026, 0.0135], ["C", 0.9993, 0.8348, 0.0133], ["C", 0.0005, 0.3342, 0.0135], ["Si", 0.1672, 0.6675, 0.0543], ["Si", 0.3336, 0.0003, 0.0538], ["Si", 0.1675, 0.1672, 0.0531], ["Si", 0.3332, 0.5008, 0.0538], ["Si", 0.4997, 0.8329, 0.0534], ["Si", 0.5009, 0.3343, 0.0533], ["Si", 0.6678, 0.6679, 0.0534], ["Si", 0.8339, 0.0008, 0.0533], ["Si", 0.6665, 0.1667, 0.0534], ["Si", 0.8325, 0.5006, 0.0537], ["Si", 0.9994, 0.8334, 0.0535], ["Si", 0.9999, 0.3327, 0.0537], ["C", 0.1667, 0.5, 0.067], ["C", 0.3333, 0.8333, 0.067], ["C", 0.1667, 1.0, 0.067], ["C", 0.3333, 0.3333, 0.067], ["C", 0.5, 0.6667, 0.067], ["C", 0.5, 0.1667, 0.067], ["C", 0.6667, 0.5, 0.067], ["C", 0.8333, 0.8333, 0.067], ["C", 0.6667, 1.0, 0.067], ["C", 0.8333, 0.3333, 0.067], ["C", 0.0, 0.6667, 0.067], ["C", 0.0, 0.1667, 0.067], ["Si", 0.1667, 0.5, 0.1073], ["Si", 0.3333, 0.8333, 0.1073], ["Si", 0.1667, 1.0, 0.1073], ["Si", 0.3333, 0.3333, 0.1073], ["Si", 0.5, 0.6667, 0.1073], ["Si", 0.5, 0.1667, 0.1073], ["Si", 0.6667, 0.5, 0.1073], ["Si", 0.8333, 0.8333, 0.1073], ["Si", 0.6667, 1.0, 0.1073], ["Si", 0.8333, 0.3333, 0.1073], ["Si", 0.0, 0.6667, 0.1073], ["Si", 0.0, 0.1667, 0.1073], ["C", 0.1667, 0.6667, 0.1208], ["C", 0.3333, 0.0, 0.1208], ["C", 0.1667, 0.1667, 0.1208], ["C", 0.3333, 0.5, 0.1208], ["C", 0.5, 0.8333, 0.1208], ["C", 0.5, 0.3333, 0.1208], ["C", 0.6667, 0.6667, 0.1208], ["C", 0.8333, 0.0, 0.1208], ["C", 0.6667, 0.1667, 0.1208], ["C", 0.8333, 0.5, 0.1208], ["C", 0.0, 0.8333, 0.1208], ["C", 0.0, 0.3333, 0.1208], ["Si", 0.1667, 0.6667, 0.161], ["Si", 0.3333, 0.0, 0.161], ["Si", 0.1667, 0.1667, 0.161], ["Si", 0.3333, 0.5, 0.161], ["Si", 0.5, 0.8333, 0.161], ["Si", 0.5, 0.3333, 0.161], ["Si", 0.6667, 0.6667, 0.161], ["Si", 0.8333, 0.0, 0.161], ["Si", 0.6667, 0.1667, 0.161], ["Si", 0.8333, 0.5, 0.161], ["Si", 0.0, 0.8333, 0.161], ["Si", 0.0, 0.3333, 0.161], ["C", 1.0, 0.5, 0.1743], ["C", 0.1667, 0.8333, 0.1743], ["C", 0.0, 0.0, 0.1743], ["C", 0.1667, 0.3333, 0.1743], ["C", 0.3333, 0.6667, 0.1743], ["C", 0.3333, 0.1667, 0.1743], ["C", 0.5, 0.5, 0.1743], ["C", 0.6667, 0.8333, 0.1743], ["C", 0.5, 1.0, 0.1743], ["C", 0.6667, 0.3333, 0.1743], ["C", 0.8333, 0.6667, 0.1743], ["C", 0.8333, 0.1667, 0.1743], ["Si", 1.0, 0.5, 0.2146], ["Si", 0.1667, 0.8333, 0.2146], ["Si", 0.0, 0.0, 0.2146], ["Si", 0.1667, 0.3333, 0.2146], ["Si", 0.3333, 0.6667, 0.2146], ["Si", 0.3333, 0.1667, 0.2146], ["Si", 0.5, 0.5, 0.2146], ["Si", 0.6667, 0.8333, 0.2146], ["Si", 0.5, 1.0, 0.2146], ["Si", 0.6667, 0.3333, 0.2146], ["Si", 0.8333, 0.6667, 0.2146], ["Si", 0.8333, 0.1667, 0.2146], ["C", 0.1667, 0.6667, 0.2281], ["C", 0.3333, 0.0, 0.2281], ["C", 0.1667, 0.1667, 0.2281], ["C", 0.3333, 0.5, 0.2281], ["C", 0.5, 0.8333, 0.2281], ["C", 0.5, 0.3333, 0.2281], ["C", 0.6667, 0.6667, 0.2281], ["C", 0.8333, 0.0, 0.2281], ["C", 0.6667, 0.1667, 0.2281], ["C", 0.8333, 0.5, 0.2281], ["C", 0.0, 0.8333, 0.2281], ["C", 0.0, 0.3333, 0.2281], ["H", 0.1667, 0.6667, 0.2509], ["H", 0.3333, 0.0, 0.2509], ["H", 0.1667, 0.1667, 0.2509], ["H", 0.3333, 0.5, 0.2509], ["H", 0.5, 0.8333, 0.2509], ["H", 0.5, 0.3333, 0.2509], ["H", 0.6667, 0.6667, 0.2509], ["H", 0.8333, 0.0, 0.2509], ["H", 0.6667, 0.1667, 0.2509], ["H", 0.8333, 0.5, 0.2509], ["H", 0.0, 0.8333, 0.2509], ["H", 0.0, 0.3333, 0.2509], ["O", 0.1629, 0.3532, 0.6183], ["O", 0.7883, 0.9716, 0.7286], ["O", 0.7265, 0.8944, 0.8612], ["O", 0.702, 0.0388, 0.8004], ["O", 0.2001, 0.0695, 0.9114], ["Al", 0.8506, 0.9098, 0.6429], ["O", 0.0875, 0.6153, 0.8239], ["O", 0.5005, 0.0135, 0.6192], ["O", 0.8998, 0.3343, 0.8192], ["O", 0.2351, 0.9464, 0.8614], ["O", 0.3501, 0.5518, 0.9167], ["Al", 0.7804, 0.2237, 0.7917], ["O", 0.007, 0.0175, 0.62], ["O", 0.1787, 0.3672, 0.8216], ["Al", 0.3098, 0.3923, 0.644], ["O", 0.8264, 0.0052, 0.6717], ["Al", 0.8083, 0.326, 0.6344], ["Al", 0.9429, 0.8141, 0.7808], ["Al", 0.3054, 0.4298, 0.7925], ["O", 0.4978, 0.9455, 0.8649], ["Al", 0.213, 0.0659, 0.6415], ["O", 0.0877, 0.3126, 0.7092], ["O", 0.1613, 0.2966, 0.9027], ["O", 0.5341, 0.1748, 0.9096], ["O", 0.4086, 0.4349, 0.688], ["O", 0.3652, 0.1674, 0.9655], ["O", 0.0015, 0.814, 0.9137], ["O", 0.9817, 0.4858, 0.617], ["Al", 0.7817, 0.9475, 0.8214], ["Al", 0.7548, 0.9846, 0.7647], ["O", 0.1762, 0.7054, 0.7664], ["O", 0.3203, 0.8748, 0.9141], ["Al", 0.2982, 0.2535, 0.9026], ["Al", 0.5645, 0.3338, 0.8123], ["O", 0.1169, 0.4397, 0.8648], ["Ca", 0.3736, 0.8538, 0.6581], ["Al", 0.7232, 0.026, 0.6988], ["O", 0.8825, 0.1988, 0.874], ["O", 0.3287, 0.6156, 0.7231], ["Al", 0.0111, 0.747, 0.6422], ["O", 0.208, 0.2116, 0.6577], ["O", 0.4647, 0.4798, 0.6215], ["O", 0.6517, 0.2215, 0.6613], ["Al", 0.795, 0.0217, 0.8879], ["Al", 0.5806, 0.5102, 0.7009], ["O", 0.8351, 0.6691, 0.9639], ["O", 0.866, 0.191, 0.7628], ["O", 0.1173, 0.6914, 0.6606], ["O", 0.1732, 0.8376, 0.9663], ["Al", 0.8678, 0.4129, 0.9431], ["Al", 0.9899, 0.6297, 0.7536], ["Al", 0.1283, 0.551, 0.6434], ["Al", 0.5108, 0.245, 0.9422], ["Al", 0.4703, 0.7991, 0.7942], ["O", 0.004, 0.4814, 0.7403], ["Al", 0.5351, 0.8021, 0.8541], ["O", 0.8267, 0.1686, 0.9636], ["O", 0.3721, 0.6345, 0.858], ["O", 0.3054, 0.6679, 0.9637], ["Al", 0.3936, 0.9907, 0.8413], ["O", 0.8339, 0.894, 0.7867], ["O", 0.294, 0.6654, 0.6209], ["Al", 0.321, 0.8391, 0.9512], ["O", 0.669, 0.6357, 0.9118], ["O", 0.3572, 0.1776, 0.6165], ["O", 0.023, 0.4212, 0.9238], ["Al", 0.4995, 0.1601, 0.6381], ["O", 0.6804, 0.3324, 0.963], ["O", 0.2062, 0.4053, 0.762], ["O", 0.4246, 0.3673, 0.8003], ["O", 0.6976, 0.8407, 0.6211], ["Al", 0.1967, 0.493, 0.9433], ["Al", 0.998, 0.2675, 0.8384], ["Al", 0.2009, 0.5598, 0.7524], ["O", 0.676, 0.8508, 0.9648], ["O", 0.8156, 0.4914, 0.9163], ["Al", 0.8697, 0.4902, 0.8156], ["O", 0.3611, 0.8688, 0.8117], ["Al", 0.215, 0.5536, 0.8321], ["O", 0.3311, 0.613, 0.7984], ["O", 0.158, 0.8783, 0.6193], ["O", 0.7069, 0.4564, 0.7007], ["Al", 0.1709, 0.7736, 0.8014], ["O", 0.5403, 0.8888, 0.6977], ["O", 0.0077, 0.0036, 0.9653], ["O", 0.5034, 0.5304, 0.9667], ["O", 0.001, 0.5088, 0.9683], ["O", 0.3751, 0.3602, 0.8712], ["O", 0.6954, 0.326, 0.7895], ["Al", 0.9494, 0.2934, 0.7316], ["Ca", 0.0089, 0.2307, 0.6602], ["Al", 0.0226, 0.3288, 0.8943], ["O", 0.9621, 0.0904, 0.8306], ["Al", 0.759, 0.0045, 0.9442], ["O", 0.5524, 0.8379, 0.7601], ["Al", 0.1829, 0.9049, 0.8969], ["O", 0.6586, 0.3266, 0.6164], ["O", 0.963, 0.7746, 0.7444], ["Al", 0.7626, 0.3377, 0.6881], ["Ca", 0.6287, 0.4179, 0.8822], ["O", 0.1067, 0.8985, 0.8004], ["O", 0.6535, 0.9918, 0.9129], ["O", 0.8377, 0.1907, 0.619], ["O", 0.7874, 0.2131, 0.7095], ["Al", 0.5207, 0.7606, 0.7238], ["Al", 0.2604, 0.454, 0.7001], ["O", 0.4549, 0.1666, 0.8303], ["Al", 0.2995, 0.4738, 0.8804], ["O", 0.3478, 0.0494, 0.661], ["Al", 0.5067, 0.5444, 0.9306], ["O", 0.6266, 0.6758, 0.7159], ["O", 0.8929, 0.0153, 0.9176], ["Ca", 0.2119, 0.1338, 0.8264], ["O", 0.9041, 0.6222, 0.7877], ["O", 0.457, 0.3576, 0.9232], ["O", 0.7145, 0.4603, 0.836], ["O", 0.948, 0.8412, 0.6632], ["O", 0.5886, 0.7941, 0.8193], ["O", 0.9194, 0.3994, 0.6655], ["Al", 0.832, 0.6583, 0.9267], ["O", 0.8609, 0.6672, 0.619], ["Al", 0.5028, 0.0033, 0.9015], ["Al", 0.0304, 0.9823, 0.9301], ["Ca", 0.8751, 0.8429, 0.7079], ["O", 0.2261, 0.4855, 0.6644], ["O", 0.4853, 0.9821, 0.9645], ["O", 0.1776, 0.3554, 0.9654]]}, "structure_after_r2scan": {"lattice_angstrom": [[9.228, 5.328, 0.0], [-9.228, 5.328, 0.0], [0.0, 0.0, 46.925]], "sites_fractional": [["Si", 0.9966, 0.4992, 0.5825], ["Si", 0.1667, 0.839, 0.5829], ["Si", 0.001, 0.0036, 0.5838], ["Si", 0.1622, 0.3373, 0.5832], ["Si", 0.3283, 0.6654, 0.5856], ["Si", 0.336, 0.1664, 0.5827], ["Si", 0.4909, 0.4937, 0.5862], ["Si", 0.6709, 0.8319, 0.5864], ["Si", 0.5002, 0.9992, 0.5842], ["Si", 0.663, 0.3325, 0.5821], ["Si", 0.8351, 0.6688, 0.5854], ["Si", 0.8315, 0.1675, 0.5838], ["C", 0.1643, 0.6686, 0.571], ["C", 0.3342, 0.9998, 0.5697], ["C", 0.168, 0.17, 0.5714], ["C", 0.3311, 0.5016, 0.5708], ["C", 0.5007, 0.8309, 0.5729], ["C", 0.4983, 0.3343, 0.5701], ["C", 0.6638, 0.6619, 0.5729], ["C", 0.833, 0.0011, 0.5712], ["C", 0.6652, 0.1658, 0.5699], ["C", 0.8315, 0.5017, 0.5708], ["C", 0.9981, 0.8353, 0.5703], ["C", 0.9969, 0.3335, 0.5696], ["Si", 0.1665, 0.667, 0.5305], ["Si", 0.3337, 0.9998, 0.53], ["Si", 0.1669, 0.1673, 0.5305], ["Si", 0.3334, 0.5007, 0.5307], ["Si", 0.5003, 0.8324, 0.5314], ["Si", 0.4996, 0.3338, 0.5302], ["Si", 0.6658, 0.6652, 0.5315], ["Si", 0.8329, 1.0, 0.5307], ["Si", 0.6663, 0.166, 0.5301], ["Si", 0.833, 0.5008, 0.5303], ["Si", 0.9991, 0.8334, 0.5303], ["Si", 0.9994, 0.3332, 0.5299], ["C", 0.1667, 0.5, 0.517], ["C", 0.3333, 0.8333, 0.517], ["C", 0.1667, 1.0, 0.517], ["C", 0.3333, 0.3333, 0.517], ["C", 0.5, 0.6667, 0.517], ["C", 0.5, 0.1667, 0.517], ["C", 0.6667, 0.5, 0.517], ["C", 0.8333, 0.8333, 0.517], ["C", 0.6667, 1.0, 0.517], ["C", 0.8333, 0.3333, 0.517], ["C", 0.0, 0.6667, 0.517], ["C", 0.0, 0.1667, 0.517], ["Si", 0.1667, 0.5, 0.4767], ["Si", 0.3333, 0.8333, 0.4767], ["Si", 0.1667, 1.0, 0.4767], ["Si", 0.3333, 0.3333, 0.4767], ["Si", 0.5, 0.6667, 0.4767], ["Si", 0.5, 0.1667, 0.4767], ["Si", 0.6667, 0.5, 0.4767], ["Si", 0.8333, 0.8333, 0.4767], ["Si", 0.6667, 1.0, 0.4767], ["Si", 0.8333, 0.3333, 0.4767], ["Si", 0.0, 0.6667, 0.4767], ["Si", 0.0, 0.1667, 0.4767], ["C", 0.1667, 0.6667, 0.4632], ["C", 0.3333, 0.0, 0.4632], ["C", 0.1667, 0.1667, 0.4632], ["C", 0.3333, 0.5, 0.4632], ["C", 0.5, 0.8333, 0.4632], ["C", 0.5, 0.3333, 0.4632], ["C", 0.6667, 0.6667, 0.4632], ["C", 0.8333, 0.0, 0.4632], ["C", 0.6667, 0.1667, 0.4632], ["C", 0.8333, 0.5, 0.4632], ["C", 0.0, 0.8333, 0.4632], ["C", 0.0, 0.3333, 0.4632], ["Si", 0.1667, 0.6667, 0.423], ["Si", 0.3333, 0.0, 0.423], ["Si", 0.1667, 0.1667, 0.423], ["Si", 0.3333, 0.5, 0.423], ["Si", 0.5, 0.8333, 0.423], ["Si", 0.5, 0.3333, 0.423], ["Si", 0.6667, 0.6667, 0.423], ["Si", 0.8333, 0.0, 0.423], ["Si", 0.6667, 0.1667, 0.423], ["Si", 0.8333, 0.5, 0.423], ["Si", 0.0, 0.8333, 0.423], ["Si", 0.0, 0.3333, 0.423], ["C", 1.0, 0.5, 0.4097], ["C", 0.1667, 0.8333, 0.4097], ["C", 0.0, 0.0, 0.4097], ["C", 0.1667, 0.3333, 0.4097], ["C", 0.3333, 0.6667, 0.4097], ["C", 0.3333, 0.1667, 0.4097], ["C", 0.5, 0.5, 0.4097], ["C", 0.6667, 0.8333, 0.4097], ["C", 0.5, 1.0, 0.4097], ["C", 0.6667, 0.3333, 0.4097], ["C", 0.8333, 0.6667, 0.4097], ["C", 0.8333, 0.1667, 0.4097], ["Si", 1.0, 0.5, 0.3694], ["Si", 0.1667, 0.8333, 0.3694], ["Si", 0.0, 0.0, 0.3694], ["Si", 0.1667, 0.3333, 0.3694], ["Si", 0.3333, 0.6667, 0.3694], ["Si", 0.3333, 0.1667, 0.3694], ["Si", 0.5, 0.5, 0.3694], ["Si", 0.6667, 0.8333, 0.3694], ["Si", 0.5, 1.0, 0.3694], ["Si", 0.6667, 0.3333, 0.3694], ["Si", 0.8333, 0.6667, 0.3694], ["Si", 0.8333, 0.1667, 0.3694], ["C", 0.1667, 0.6667, 0.3559], ["C", 0.3333, 0.0, 0.3559], ["C", 0.1667, 0.1667, 0.3559], ["C", 0.3333, 0.5, 0.3559], ["C", 0.5, 0.8333, 0.3559], ["C", 0.5, 0.3333, 0.3559], ["C", 0.6667, 0.6667, 0.3559], ["C", 0.8333, 0.0, 0.3559], ["C", 0.6667, 0.1667, 0.3559], ["C", 0.8333, 0.5, 0.3559], ["C", 0.0, 0.8333, 0.3559], ["C", 0.0, 0.3333, 0.3559], ["H", 0.1667, 0.6667, 0.3331], ["H", 0.3333, 0.0, 0.3331], ["H", 0.1667, 0.1667, 0.3331], ["H", 0.3333, 0.5, 0.3331], ["H", 0.5, 0.8333, 0.3331], ["H", 0.5, 0.3333, 0.3331], ["H", 0.6667, 0.6667, 0.3331], ["H", 0.8333, 0.0, 0.3331], ["H", 0.6667, 0.1667, 0.3331], ["H", 0.8333, 0.5, 0.3331], ["H", 0.0, 0.8333, 0.3331], ["H", 0.0, 0.3333, 0.3331], ["Si", 0.0005, 0.5003, 0.0017], ["Si", 0.1654, 0.8334, 0.0008], ["Si", 0.0033, 0.9993, 0.9998], ["Si", 0.1696, 0.3332, 0.0], ["Si", 0.3293, 0.6621, 0.0007], ["Si", 0.338, 0.1648, 0.9997], ["Si", 0.5024, 0.5041, 0.0002], ["Si", 0.6691, 0.8335, 0.9995], ["Si", 0.4977, 0.9963, 1.0], ["Si", 0.6687, 0.3316, 0.9999], ["Si", 0.8338, 0.6658, 0.9983], ["Si", 0.8353, 0.1676, 0.9992], ["C", 0.1668, 0.6668, 0.0141], ["C", 0.3339, 0.9983, 0.0142], ["C", 0.1701, 0.1662, 0.0126], ["C", 0.3339, 0.5, 0.0138], ["C", 0.499, 0.8299, 0.0125], ["C", 0.5031, 0.3351, 0.0126], ["C", 0.67, 0.6687, 0.0131], ["C", 0.836, 0.0019, 0.0127], ["C", 0.6666, 0.1638, 0.0125], ["C", 0.8323, 0.499, 0.0132], ["C", 0.999, 0.8317, 0.0131], ["C", 0.0006, 0.3317, 0.0134], ["Si", 0.1669, 0.6668, 0.054], ["Si", 0.3333, 0.9996, 0.0538], ["Si", 0.1674, 0.1665, 0.0532], ["Si", 0.3334, 0.5003, 0.0538], ["Si", 0.4994, 0.8322, 0.0534], ["Si", 0.5008, 0.3338, 0.0533], ["Si", 0.6677, 0.6673, 0.0533], ["Si", 0.834, 0.0007, 0.0533], ["Si", 0.6665, 0.1659, 0.0534], ["Si", 0.8324, 0.4999, 0.0535], ["Si", 0.9995, 0.8328, 0.0534], ["Si", 0.9997, 0.3322, 0.0536], ["C", 0.1667, 0.5, 0.067], ["C", 0.3333, 0.8333, 0.067], ["C", 0.1667, 1.0, 0.067], ["C", 0.3333, 0.3333, 0.067], ["C", 0.5, 0.6667, 0.067], ["C", 0.5, 0.1667, 0.067], ["C", 0.6667, 0.5, 0.067], ["C", 0.8333, 0.8333, 0.067], ["C", 0.6667, 1.0, 0.067], ["C", 0.8333, 0.3333, 0.067], ["C", 0.0, 0.6667, 0.067], ["C", 0.0, 0.1667, 0.067], ["Si", 0.1667, 0.5, 0.1073], ["Si", 0.3333, 0.8333, 0.1073], ["Si", 0.1667, 1.0, 0.1073], ["Si", 0.3333, 0.3333, 0.1073], ["Si", 0.5, 0.6667, 0.1073], ["Si", 0.5, 0.1667, 0.1073], ["Si", 0.6667, 0.5, 0.1073], ["Si", 0.8333, 0.8333, 0.1073], ["Si", 0.6667, 1.0, 0.1073], ["Si", 0.8333, 0.3333, 0.1073], ["Si", 0.0, 0.6667, 0.1073], ["Si", 0.0, 0.1667, 0.1073], ["C", 0.1667, 0.6667, 0.1208], ["C", 0.3333, 0.0, 0.1208], ["C", 0.1667, 0.1667, 0.1208], ["C", 0.3333, 0.5, 0.1208], ["C", 0.5, 0.8333, 0.1208], ["C", 0.5, 0.3333, 0.1208], ["C", 0.6667, 0.6667, 0.1208], ["C", 0.8333, 0.0, 0.1208], ["C", 0.6667, 0.1667, 0.1208], ["C", 0.8333, 0.5, 0.1208], ["C", 0.0, 0.8333, 0.1208], ["C", 0.0, 0.3333, 0.1208], ["Si", 0.1667, 0.6667, 0.161], ["Si", 0.3333, 0.0, 0.161], ["Si", 0.1667, 0.1667, 0.161], ["Si", 0.3333, 0.5, 0.161], ["Si", 0.5, 0.8333, 0.161], ["Si", 0.5, 0.3333, 0.161], ["Si", 0.6667, 0.6667, 0.161], ["Si", 0.8333, 0.0, 0.161], ["Si", 0.6667, 0.1667, 0.161], ["Si", 0.8333, 0.5, 0.161], ["Si", 0.0, 0.8333, 0.161], ["Si", 0.0, 0.3333, 0.161], ["C", 1.0, 0.5, 0.1743], ["C", 0.1667, 0.8333, 0.1743], ["C", 0.0, 0.0, 0.1743], ["C", 0.1667, 0.3333, 0.1743], ["C", 0.3333, 0.6667, 0.1743], ["C", 0.3333, 0.1667, 0.1743], ["C", 0.5, 0.5, 0.1743], ["C", 0.6667, 0.8333, 0.1743], ["C", 0.5, 1.0, 0.1743], ["C", 0.6667, 0.3333, 0.1743], ["C", 0.8333, 0.6667, 0.1743], ["C", 0.8333, 0.1667, 0.1743], ["Si", 1.0, 0.5, 0.2146], ["Si", 0.1667, 0.8333, 0.2146], ["Si", 0.0, 0.0, 0.2146], ["Si", 0.1667, 0.3333, 0.2146], ["Si", 0.3333, 0.6667, 0.2146], ["Si", 0.3333, 0.1667, 0.2146], ["Si", 0.5, 0.5, 0.2146], ["Si", 0.6667, 0.8333, 0.2146], ["Si", 0.5, 1.0, 0.2146], ["Si", 0.6667, 0.3333, 0.2146], ["Si", 0.8333, 0.6667, 0.2146], ["Si", 0.8333, 0.1667, 0.2146], ["C", 0.1667, 0.6667, 0.2281], ["C", 0.3333, 0.0, 0.2281], ["C", 0.1667, 0.1667, 0.2281], ["C", 0.3333, 0.5, 0.2281], ["C", 0.5, 0.8333, 0.2281], ["C", 0.5, 0.3333, 0.2281], ["C", 0.6667, 0.6667, 0.2281], ["C", 0.8333, 0.0, 0.2281], ["C", 0.6667, 0.1667, 0.2281], ["C", 0.8333, 0.5, 0.2281], ["C", 0.0, 0.8333, 0.2281], ["C", 0.0, 0.3333, 0.2281], ["H", 0.1667, 0.6667, 0.2509], ["H", 0.3333, 0.0, 0.2509], ["H", 0.1667, 0.1667, 0.2509], ["H", 0.3333, 0.5, 0.2509], ["H", 0.5, 0.8333, 0.2509], ["H", 0.5, 0.3333, 0.2509], ["H", 0.6667, 0.6667, 0.2509], ["H", 0.8333, 0.0, 0.2509], ["H", 0.6667, 0.1667, 0.2509], ["H", 0.8333, 0.5, 0.2509], ["H", 0.0, 0.8333, 0.2509], ["H", 0.0, 0.3333, 0.2509], ["O", 0.1534, 0.352, 0.6183], ["O", 0.8004, 0.9312, 0.7287], ["O", 0.727, 0.8606, 0.8617], ["O", 0.7014, 0.9927, 0.8002], ["O", 0.2028, 0.0401, 0.9114], ["Al", 0.8583, 0.8673, 0.6398], ["O", 0.0869, 0.571, 0.8236], ["O", 0.4995, 0.0056, 0.6188], ["O", 0.8973, 0.2885, 0.8187], ["O", 0.2299, 0.9053, 0.861], ["O", 0.3535, 0.5291, 0.9166], ["Al", 0.7761, 0.1766, 0.7915], ["O", 0.0072, 0.006, 0.6192], ["O", 0.1769, 0.3237, 0.8223], ["Al", 0.2991, 0.3661, 0.6408], ["O", 0.827, 0.95, 0.6713], ["Al", 0.8027, 0.3136, 0.6354], ["Al", 0.9389, 0.7654, 0.7806], ["Al", 0.2998, 0.3834, 0.7927], ["O", 0.4975, 0.9094, 0.8655], ["Al", 0.1942, 0.0324, 0.6448], ["O", 0.0827, 0.2714, 0.708], ["O", 0.1682, 0.2685, 0.9027], ["O", 0.5304, 0.1469, 0.9099], ["O", 0.4059, 0.3757, 0.6981], ["O", 0.359, 0.1576, 0.9657], ["O", 0.0029, 0.7858, 0.9139], ["O", 0.984, 0.49, 0.6181], ["Al", 0.7811, 0.9037, 0.8214], ["Al", 0.7547, 0.9379, 0.7644], ["O", 0.1685, 0.6542, 0.7662], ["O", 0.3233, 0.851, 0.9142], ["Al", 0.305, 0.2256, 0.9033], ["Al", 0.5578, 0.2871, 0.8126], ["O", 0.1217, 0.4078, 0.8651], ["Ca", 0.3807, 0.8356, 0.6579], ["Al", 0.7269, 0.9741, 0.6987], ["O", 0.8919, 0.1665, 0.8736], ["O", 0.3245, 0.5693, 0.7239], ["Al", 0.0308, 0.7267, 0.6412], ["O", 0.2024, 0.1946, 0.6571], ["O", 0.4577, 0.4643, 0.6205], ["O", 0.6432, 0.2071, 0.6615], ["Al", 0.7988, 0.9904, 0.8879], ["Al", 0.5815, 0.4635, 0.7074], ["O", 0.8366, 0.6635, 0.9638], ["O", 0.8564, 0.1442, 0.7618], ["O", 0.1299, 0.6658, 0.6604], ["O", 0.1735, 0.8341, 0.9659], ["Al", 0.8691, 0.3773, 0.9439], ["Al", 0.982, 0.5799, 0.7534], ["Al", 0.1448, 0.5279, 0.642], ["Al", 0.5085, 0.2158, 0.9434], ["Al", 0.4715, 0.7526, 0.7945], ["O", 0.9955, 0.4317, 0.74], ["Al", 0.5365, 0.7658, 0.8547], ["O", 0.8315, 0.1705, 0.9622], ["O", 0.3741, 0.5998, 0.8579], ["O", 0.3066, 0.6602, 0.9635], ["Al", 0.3881, 0.9447, 0.8413], ["O", 0.8329, 0.8479, 0.787], ["O", 0.3033, 0.6541, 0.6203], ["Al", 0.3207, 0.8302, 0.9517], ["O", 0.6721, 0.6082, 0.9116], ["O", 0.3476, 0.1597, 0.6177], ["O", 0.0291, 0.3978, 0.9234], ["Al", 0.4882, 0.1422, 0.639], ["O", 0.6764, 0.3166, 0.9637], ["O", 0.1935, 0.3554, 0.763], ["O", 0.4187, 0.3189, 0.7994], ["O", 0.7009, 0.8329, 0.6204], ["Al", 0.204, 0.4829, 0.943], ["Al", 0.9977, 0.2249, 0.8384], ["Al", 0.1918, 0.5091, 0.7518], ["O", 0.6779, 0.8497, 0.9649], ["O", 0.8168, 0.4611, 0.9176], ["Al", 0.8597, 0.4391, 0.8151], ["O", 0.3602, 0.8226, 0.8118], ["Al", 0.2153, 0.5124, 0.8323], ["O", 0.3326, 0.5677, 0.7989], ["O", 0.1645, 0.8561, 0.6179], ["O", 0.7131, 0.4161, 0.7065], ["Al", 0.1696, 0.7261, 0.801], ["O", 0.5418, 0.8454, 0.6984], ["O", 0.0028, 0.9974, 0.9651], ["O", 0.5031, 0.5223, 0.9665], ["O", 0.9999, 0.4978, 0.9673], ["O", 0.3846, 0.3343, 0.8722], ["O", 0.6917, 0.2799, 0.7901], ["Al", 0.9444, 0.245, 0.7308], ["Ca", 0.9911, 0.1919, 0.6592], ["Al", 0.0287, 0.2993, 0.8947], ["O", 0.9611, 0.0472, 0.8303], ["Al", 0.7786, 0.9993, 0.9443], ["O", 0.5538, 0.7928, 0.7601], ["Al", 0.1822, 0.875, 0.8969], ["O", 0.6597, 0.3232, 0.6171], ["O", 0.9596, 0.7276, 0.7442], ["Al", 0.7602, 0.2983, 0.6896], ["Ca", 0.6319, 0.392, 0.8832], ["O", 0.1047, 0.8504, 0.7997], ["O", 0.6654, 0.9787, 0.9129], ["O", 0.8358, 0.1843, 0.6186], ["O", 0.7863, 0.1631, 0.7072], ["Al", 0.5145, 0.7119, 0.724], ["Al", 0.2606, 0.4057, 0.7003], ["O", 0.4461, 0.1175, 0.8292], ["Al", 0.3029, 0.4428, 0.8809], ["O", 0.3403, 0.0242, 0.6617], ["Al", 0.5094, 0.5201, 0.9306], ["O", 0.6316, 0.6392, 0.7165], ["O", 0.9002, 0.9906, 0.9173], ["Ca", 0.2037, 0.0804, 0.825], ["O", 0.8972, 0.5739, 0.7876], ["O", 0.4625, 0.3344, 0.924], ["O", 0.7078, 0.4124, 0.8361], ["O", 0.0097, 0.8581, 0.6615], ["O", 0.5895, 0.7506, 0.8201], ["O", 0.9144, 0.3689, 0.6662], ["Al", 0.8332, 0.6291, 0.9274], ["O", 0.8624, 0.6887, 0.6213], ["Al", 0.5076, 0.9782, 0.9018], ["Al", 0.0347, 0.9543, 0.9316], ["Ca", 0.8881, 0.8076, 0.7065], ["O", 0.2446, 0.4657, 0.6652], ["O", 0.482, 0.9812, 0.9644], ["O", 0.1791, 0.3471, 0.9658]]}, "definitions": "The barrier for holes is the channel's valence edge less the insulator's, and that for electrons is the insulator's conduction edge less the channel's. By our own rule, the glass's valence edge passes over one filled level for every 20 anions, which in oxides usually puts it 0.2 to 0.7 eV under the highest, and with nitrogen can put it further. Its conduction edge passes over up to as many empty levels that are spread over fewer than ten atoms.", "run_times": ["r²SCAN and HSE06 on the channel's crystal (8 atoms): 8 s on 16 vCPUs (Intel Xeon).", "melt, quench and vibrations of the glass with PET-MAD, 6 runs (125 atoms): 3,064 to 3,245 s each on 4 vCPUs (AMD EPYC).", "r²SCAN relaxation of the glass in the DFT code, 6 runs (125 atoms): 121 to 544 s each on 16 vCPUs (AMD EPYC).", "levels of the glass in the DFT code, once with HSE06 and twice with dielectric-dependent PBE0, 6 runs (125 atoms): 179 to 250 s each on 16 vCPUs (AMD EPYC).", "melt and quench of the insulator on the channel with PET-MAD, 10 runs (295 atoms): 1,305 to 1,521 s each on 16 vCPUs (AMD EPYC).", "r²SCAN relaxation of the stack in the DFT code, 10 runs (391 atoms): 175 to 639 s each on 16 vCPUs (AMD EPYC, Intel Xeon)."]}